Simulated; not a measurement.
{"formula": "Sc6Cu2Al", "space_group": "Immm", "property": "a calculation that gave no result", "of": {"calculation": "magnetocrystalline anisotropy", "settings": {"functional": "r2SCAN", "self-consistent": false}}, "method": {"name": "magnetocrystalline anisotropy, for the crystal as relaxed in r²SCAN", "program": "dft"}, "caution": "The crystal's structure or ground state is in some doubt; see the notes after the results.", "structure": {"cell": {"a": 8.839, "b": 8.983, "c": 9.316}, "sites": [["Sc", "8l", 0, 0.2132, 0.1796], ["Sc", "8m", 0.2947, 0, 0.2371], ["Sc", "8n", 0.3161, 0.2806, 0], ["Cu", "4e", 0.1414, 0, 0], ["Cu", "4i", 0, 0, 0.3719], ["Al", "2b", 0, 0.5, 0.5], ["Al", "2d", 0.5, 0, 0.5]], "relaxed_in": "r²SCAN", "starting_structure": "a calculated one from the Alexandria database"}, "ground_state": {"method": "r²SCAN", "program": "dft", "energy_above_hull_meV_per_atom": 31, "magnetic_order": "ferromagnetic", "kind_of_order_is_decided_in_this_method": false}, "notes_on_the_results": {"notes": ["The anisotropy is not settled, since the spins' response to spin–orbit coupling could not be solved.", "The remaining notes are on the crystal's structure and ground state.", "The magnetic order is undecided, since the lowest states are too close to rank with confidence. DFT often gives a metal weak moments that the real one lacks, so this one's may not be real."]}, "run_times": {"this_calculation": ["r²SCAN single point with force-theorem magnetic anisotropy, stopped by an error (18 atoms, 108 k-points, spin-polarised): 78 s on 16 vCPUs (AMD EPYC)."]}}